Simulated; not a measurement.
{"formula": "Y4C", "space_group": "P-3m1", "property": "phonon-limited electrical resistivity", "method": {"name": "An attempt at harmonic phonons and their coupling to the electrons by linear response in r²SCAN, without spin–orbit coupling", "program": "dft", "known_error": "In our tests, several metals that have been made had an imaginary phonon in PBEsol, and of the 48 that didn't, three had one in r²SCAN."}, "notes": ["The run wasn't on the structure given, but on the one to which it relaxes again in r²SCAN without moments.", "The remaining notes are on the crystal's structure and ground state.", "r²SCAN can give a metal moments that are too large, or that the real one lacks, and can choose the wrong order."], "caution": "The crystal's structure or ground state is in some doubt; see the notes after the results.", "structure": {"cell": {"a": 3.584, "c": 12.471}, "sites": [["Y", "2d", "1/3", "2/3", 0.1079], ["Y", "2d", "1/3", "2/3", 0.3863], ["C", "1a", 0, 0, 0]], "relaxed_in": "r²SCAN", "starting_structure": "a calculated one from the Alexandria database"}, "values": {"resistivity_300K_microohm_cm": null}, "ground_state": {"method": "r²SCAN", "program": "dft", "energy_above_hull_meV_per_atom": 86, "magnetic_order": "ferromagnetic", "kind_of_order_is_decided_in_this_method": false}, "notes_on_the_results": {"notes": ["No value is given. The ground state has moments, which a run in PBEsol didn't keep, and this calculation is of the crystal without them.", "In r²SCAN it has an imaginary harmonic phonon, of 3.1i meV at Γ. The crystal may distort, or be held by its atoms' own motion, or the functional may be wrong. A mode this small can also come from too few k-points. Over the two modes of that frequency, Y has 82% of the atoms' mean square displacement and C 18%. That displacement is 100% in the plane of a and b. Of the mean square motion between Y and its nearest neighbours (C and Y), nearly all is across the bonds.", "The remaining notes are on the crystal's structure and ground state.", "The magnetic order is undecided, since the lowest states are too close to rank with confidence."]}, "run_times": {"this_property": ["r²SCAN single point, 2 runs (5 atoms): 8 s (98 k-points) and 21 s (784 k-points) on 4 vCPUs (Intel Xeon).", "r²SCAN relaxation (5 atoms, 324 k-points, 5 steps): 23 s on 4 vCPUs (Intel Xeon).", "r²SCAN DFPT electron–phonon coupling with its ground state, Boltzmann resistivity and Eliashberg equations, stopped early after an imaginary phonon (5 atoms, 432 k-points, 16-point q-mesh): 86 s on 60 vCPUs (Intel Xeon).", "Together these used 89 vCPU-minutes."]}}